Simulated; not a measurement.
{"formula": "ScAu2Ga", "space_group": "P6_3/mmc", "property": "electric field gradients and quadrupole couplings", "method": {"name": "r²SCAN", "program": "dft", "known_error": "These runs use's own PAW data, which differ from the ground state's."}, "notes": ["The gradients are for atoms at rest. Vzz is the tensor's principal value of largest size. A coupling is the size of eQVzz/h, for the isotope's tabulated quadrupole moment Q (Stone, IAEA, INDC(NDS)-0833, 2021).", "Spin–orbit coupling is left out, which can move the gradients at and beside Au. In our tests it moved some heavy elements' by next to nothing, and Bi's in Bi₂Se₃ by over half."], "caution": "Some of these results are doubtful; see the notes after them.", "structure": {"cell": {"a": 4.434, "c": 8.66}, "sites": [["Sc", "2c", "1/3", "2/3", 0.25], ["Au", "4f", "1/3", "2/3", 0.589], ["Ga", "2a", 0, 0, 0]], "relaxed_in": "r²SCAN", "starting_structure": "a calculated one from the Alexandria database"}, "values": {"sites": {"Sc": {"Vzz_1e21_V_per_m2": -1.83, "asymmetry": 0.0, "isotope": "45Sc", "quadrupole_coupling_size_MHz": 9.75, "highest_NQR_line_MHz": 2.09}, "Au": {"Vzz_1e21_V_per_m2": -5.49, "asymmetry": 0.0, "Vzz_axis": "along c (along its bonds to Au and Sc)", "isotope": "197Au", "quadrupole_coupling_size_MHz": 72.6, "highest_NQR_line_MHz": 36.3}, "Ga": {"Vzz_1e21_V_per_m2": 10.4, "asymmetry": 0.0, "isotope": "69Ga", "quadrupole_coupling_size_MHz": 42.9, "highest_NQR_line_MHz": 21.4}}}, "ground_state": {"method": "r²SCAN", "program": "dft", "energy_above_hull_meV_per_atom": 37, "magnetic_order": "none"}, "notes_on_the_results": {"notes": ["By Löwdin's projections in the DFT code, Au's d orbitals hold 9.59 electrons, and dxy + dx²−y² − (dxz + dyz)/2 − dz² is −0.01, with z along the axis of Vzz. These counts move charge from anions to cations, so they compare only between sites with like neighbours, and to about 0.03 electron. A positive imbalance makes Vzz more positive, but uneven p orbitals, which aren't counted, often outweigh it.", "The gradient at Au is less sure than the known error says. Those of linear gold(I) were 11 to 38% too small, and those of square-planar gold(III) up to 1.9 mm/s off, most of all where the measured one is near zero.", "At Sc and Ga, a coarser mesh of k-points may change the gradient by up to a quarter, or by 0.04 × 10²¹ V/m² where it is small."]}, "run_times": {"this_property": ["r²SCAN single point with electric field gradients (8 atoms, 3,610 k-points): 75 s on 4 vCPUs (Intel Xeon).", "r²SCAN single point with electric field gradients on a coarser k-mesh as a check (8 atoms, 1,568 k-points): 54 s on 4 vCPUs (Intel Xeon).", "r²SCAN single point (8 atoms, 726 k-points): 35 s on 4 vCPUs (Intel Xeon).", "Together these used 11 vCPU-minutes."]}}